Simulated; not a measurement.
{"formula": "Ba2SrHf2O7", "space_group": "I4/mmm", "property": "lattice thermal conductivity", "of": {"temperature_K": 300}, "method": {"name": "harmonic phonons by finite displacements in r²SCAN", "program": "Our DFT code for the forces and phonopy 4.13 for the interpolation, with our own scripts for the force constants and sums", "known_error": "In our tests of r²SCAN, 11 of 136 crystals with a measured structure had an imaginary mode, and in 7 crystals whose lowest mode was at 20i to 73i cm⁻¹, VASP's lay within 9 cm⁻¹ of it."}, "notes": ["Wavevectors q are in the reciprocal axes of the conventional cell.", "The values leave out spin–orbit coupling.", "The remaining notes are on the crystal's structure and ground state.", "The gap in r²SCAN is typically 20 to 30% too narrow, by our tests."], "caution": "Some of these results are doubtful; see the notes after them.", "values": {"conductivity_W_per_m_K": null}, "structure": {"cell": {"a": 4.145, "c": 21.689}, "sites": [["Ba", "4e", 0, 0, 0.1856], ["Sr", "2a", 0, 0, 0], ["Hf", "4e", 0, 0, 0.4048], ["O", "2b", 0, 0, 0.5], ["O", "4e", 0, 0, 0.3082], ["O", "8g", 0, 0.5, 0.093]], "relaxed_in": "r²SCAN", "starting_structure": "a calculated one from the Alexandria database"}, "ground_state": {"method": "r²SCAN", "program": "our DFT code", "energy_above_hull_meV_per_atom": 36, "magnetic_order": "none"}, "notes_on_the_results": {"notes": ["No conductivity was calculated, since the Boltzmann equation needs every phonon to be real.", "There are imaginary modes at 2 of the 4 wavevectors that were calculated. The lowest calculated mode is 96i cm⁻¹ at q = (1/2, 1/2, 0). It has 94% of its kinetic energy on O. O moves furthest. So the crystal would distort at 0 K, unless zero-point motion prevents it. Heat can make such a structure stable, which harmonic phonons can't show."]}, "run_times": {"this_property": ["Our DFT code, r²SCAN single point, 13 runs (12 atoms, 72 k-points): 12 to 25 s each on 4 vCPUs (AMD EPYC), summing to 4.8 min.", "Our DFT code, r²SCAN single point, 26 runs (24 atoms, 36 k-points): 7 to 19 s each on 16 vCPUs, summing to 6.0 min.", "Our DFT code, r²SCAN DFPT permittivity and Born charges with their ground state (12 atoms, 64 k-points, further k-points of its own for the field's response): 14 s on 16 vCPUs (AMD EPYC).", "phonopy, phonon spectrum and thermal properties from given force constants (12 atoms): 8 s on 4 vCPUs (Intel Xeon).", "phonopy, phonon density of states from given force constants (12 atoms): 4 s on 4 vCPUs (Intel Xeon).", "Together these used 2.0 vCPU-hours."]}}